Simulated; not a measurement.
{"formula": "Sc5Si2Sb2", "space_group": "Cmce", "property": "Bader charges", "method": {"name": "r²SCAN, with Bader's analysis of the density", "program": "our DFT code", "known_error": "In our tests on over 100 crystals, our DFT code's and VASP's mean charges of an element differed by 0.01 e in the median, and by about 0.3 e at most, in perchlorates, where our DFT code's match a calculation with all the electrons."}, "notes": ["Sites are numbered by element in the order of the structure's list, and are given only where an element's atoms differ by 0.05 e or more.", "A Bader charge is not an oxidation state: in a salt it's usually smaller, and in an alloy it also counts how the atoms share the space.", "Our own script averages the atoms' charges, and gives any maximum of the density on a bond between two like atoms of a non-metal or metalloid to those atoms.", "Electrons between the atoms, as in an electride, count as an atom's unless the density has a maximum there.", "The values leave out spin–orbit coupling."], "structure": {"cell": {"a": 14.245, "b": 7.365, "c": 7.379}, "sites": [["Sc", "4a", 0, 0, 0], ["Sc", "16g", 0.1237, 0.1656, 0.3337], ["Si", "8f", 0, 0.1303, 0.6289], ["Sb", "8d", 0.2061, 0, 0]], "relaxed_in": "r²SCAN", "starting_structure": "a calculated one from the Alexandria database"}, "values": {"mean_charges_e": {"Sc": 1.49, "Si": -2.0, "Sb": -1.72}, "charges_of_unlike_sites_e": {"Sc1": 1.44, "Sc2": 1.5}, "mean_basin_volumes_Å3": {"Sc": 12.1, "Si": 28.5, "Sb": 37.9}}, "ground_state": {"method": "r²SCAN", "program": "our DFT code", "energy_above_hull_meV_per_atom": 0, "magnetic_order": "none"}, "run_times": {"this_property": ["Our DFT code, r²SCAN single point with Bader charges (18 atoms, 300 k-points): 19 s on 16 vCPUs (AMD EPYC)."]}}